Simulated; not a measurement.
{"reaction": "Ti(OMe)4(NH3) → Ti(OMe)4 + NH3", "what": "Loss of NH3 from amminetetramethoxotitanium as a neutral molecule, in the gas", "ligands": {"OMe": "methoxo", "NH3": "ammine"}, "about": "Each species is calculated as one uncharged molecule in vacuum, in its lowest form found, whatever its form in a real solid, liquid or vapour. Molecules are chosen to fill series, and some have never been made.", "series": ["Loss of NH3 from M(OMe)4(NH3) as a neutral molecule, in the gas", "Loss of L from Ti(OMe)4L as a neutral molecule, in the gas", "Loss of NH3 from Ti(NH3)Z4 as a neutral molecule, in the gas"], "method": {"program": "Our DFT code, in Gaussian basis sets, with all electrons and scalar relativity (X2C).", "structures": "Shapes, conformers and spins were searched with the learned potential OrbMol-v2. The lowest few of each spin were then relaxed in PBE0-D3(BJ), which also gave the harmonic vibrations. That used x2c-TZVPPall on C and H, and the energies' basis on other atoms.", "energies": "Single points on those structures, each with a search for lower electronic states, in x2c-TZVPPall (quadruple zeta from K on) with added diffuse functions, and with no counterpoise correction. Open shells are unrestricted, and so is a singlet where that lowers it. Each species has the spin that is lowest in ωB97M-V, which is the main method. ωB97M(2) is a double hybrid.", "CCSD(T)": "On restricted Hartree–Fock orbitals, in x2c-TZVPPall, plus MP2's change on going to x2c-QZVPPall with added diffuse functions. Hf to Hg instead have cc-pwCVTZ-PP and cc-pwCVQZ-PP, with core potentials. The valence is correlated, with any shells just under it, and the rest is frozen. It isn't extrapolated to a complete basis.", "ωB97M-V in PySCF": "A repeat in a second code, PySCF, on the same structures, in def2-TZVPPD, which has core potentials beyond Kr and otherwise no relativity.", "thermal_terms": "An ideal gas at 1 bar, of rigid rotors with PBE0-D3(BJ)'s unscaled harmonic vibrations. The entropy of modes under about 100 cm⁻¹ is damped by Grimme's formula. Only one conformer counts, so entropies and free energies of floppy molecules are rough. All the methods share these terms, and the spin–orbit shift.", "charges_and_bond_orders": "Intrinsic charges and spin populations come from our DFT code's own form of intrinsic atomic orbitals, and bond orders are Wiberg–Mayer indices in similar orbitals.", "spin_orbit_coupling": "Only degenerate radicals' first-order lowering is counted, from their PBE0 orbitals, or for a free atom from our DFT code's built-in PBE atom."}, "check_against_measurements": "This reaction counts as unchecked, as the check had too few cases like it. On 25 measured binding enthalpies of neutral ligands (mostly CO on transition metals, and amines and ethers on group 13), ωB97M-V is off by a mean of 13 kJ/mol (12%), and misses the marks that were set beforehand.", "check_of_the_search": "Of 139 random reactions that were searched again, with 2.5 times the effort and other random starts, 0 of 263 species and 2 of 32 saddles came out over 4 kJ/mol lower. The largest fall in a barrier was 41 kJ/mol (13%). The reaction enthalpies moved by a mean of 0.1 kJ/mol (0.04%). That leaves out 1 whose repeat hadn't ended.", "products_less_reactants": {"enthalpy_at_298_K_kJ_per_mol": {"ωB97M-V": 42.9, "PBE0-D3(BJ)": 39.0, "r²SCAN-D4": 42.3, "ωB97M(2)": 44.0, "CCSD(T)": 49.6, "ωB97M-V in PySCF": 44.0}, "agreement": "The 6 values agree on its sign. They span 11 kJ/mol, or 25% of ωB97M-V's.", "its_parts_kJ_per_mol": {"ωB97M-V electronic energy": 49.6, "spin–orbit shift": 0.0, "PBE0-D3(BJ) zero-point energy": -9.7, "heating to 298 K": 3.0}, "PBE0-D3(BJ)_entropy_at_298_K_J_per_mol_K": 136, "ωB97M-V_Gibbs_energy_at_1_bar_kJ_per_mol": {"298 K": 2, "500 K": -24, "700 K": -49}, "D3(BJ)_dispersion's_part_of_PBE0's_value_kJ_per_mol": 13.4}, "the_broken_bond_in_PBE0-D3(BJ)": {"ligand": "NH3", "distances_Å": {"Ti–N": 2.296}, "bond_order": 0.28, "relaxed_force_constant_N_per_m": 77, "ligand's_intrinsic_charge_e": 0.15, "ligand's_Bader_charge_e": 0.09, "electronic_energy_to_part_the_unrelaxed_fragments_kJ_per_mol": 93, "their_relaxation_afterwards_kJ_per_mol": {"the rest": -47, "the ligand": -1}}, "ceilings_on_the_rate": {"method": "A rough ceiling, as no path was searched: the equilibrium constant, times the rate at which the two products would rejoin if every collision of hard spheres 5 Å across did so, and at most kT/h. A barrier to rejoining, a change of spin or the need to line up makes the real rate lower, perhaps by powers of ten. It's the forward rate alone, in the high-pressure limit, so a small molecule at a reactor's pressure can be far slower, and a surface far faster. The rates aren't checked against measurements, and an error of 10 kJ/mol changes one 8-fold at 300 °C. The methods share their entropies, whose error can be tenfold too, and isn't in the spread.", "200 °C": {"log10_of_the_rate_per_s": {"ωB97M-V": 12.3, "PBE0-D3(BJ)": 12.7, "r²SCAN-D4": 12.3, "ωB97M(2)": 12.1, "CCSD(T)": 11.5}, "spread_across_methods_in_powers_of_ten": 1.2, "in_ωB97M-V": {"set_by": "the products' parting", "ΔH_kJ_per_mol": 41, "log10_of_the_prefactor_of_exp(−ΔH/RT)_per_s": 16.8}}, "300 °C": {"log10_of_the_rate_per_s": {"ωB97M-V": 13.0, "PBE0-D3(BJ)": 13.1, "r²SCAN-D4": 13.1, "ωB97M(2)": 12.9, "CCSD(T)": 12.4}, "spread_across_methods_in_powers_of_ten": 0.7, "at the cap that kT/h sets": ["PBE0-D3(BJ)"], "in_ωB97M-V": {"set_by": "the products' parting", "ΔH_kJ_per_mol": 40, "log10_of_the_prefactor_of_exp(−ΔH/RT)_per_s": 16.6}}, "400 °C": {"log10_of_the_rate_per_s": {"ωB97M-V": 13.1, "PBE0-D3(BJ)": 13.1, "r²SCAN-D4": 13.1, "ωB97M(2)": 13.1, "CCSD(T)": 13.0}, "spread_across_methods_in_powers_of_ten": 0.2, "at the cap that kT/h sets": ["ωB97M-V", "PBE0-D3(BJ)", "r²SCAN-D4", "ωB97M(2)"]}}, "species": [{"species": "Ti(OMe)4(NH3)", "name": "amminetetramethoxotitanium", "formula": "C4H15NO4Ti", "spin": "singlet", "starts_relaxed": {"by the learned potential": 48, "by DFT, until clearly higher": 4}, "in_PBE0-D3(BJ)": {"bonds_to_the_centre": [{"ligand": "OMe", "count": 3, "distances_Å": {"Ti–O": 1.844}, "bond_order": 0.84, "relaxed_force_constant_N_per_m": 261, "ligand's_intrinsic_charge_e": -0.45}, {"ligand": "OMe", "count": 1, "distances_Å": {"Ti–O": 1.78}, "bond_order": 1.03, "relaxed_force_constant_N_per_m": 384, "ligand's_intrinsic_charge_e": -0.34}, {"ligand": "NH3", "count": 1, "distances_Å": {"Ti–N": 2.296}, "bond_order": 0.28, "relaxed_force_constant_N_per_m": 77, "ligand's_intrinsic_charge_e": 0.15}], "angles_degrees": {"N–Ti–O": [81, 82, 179], "O–Ti–O": [99, 100, 117, 118]}, "centre's_charge_e": {"intrinsic": 1.53, "Bader": 2.34}, "dipole_moment_D": 0.38, "highest_filled_level_eV": -7.06, "orbital_gap_eV": 6.42, "zero_point_energy_kJ_per_mol": 537.0, "entropy_at_298_K_J_per_mol_K": 578, "strongest_harmonic_infrared_bands_[cm⁻¹,km/mol]": [[640, 593], [1107, 267], [1142, 677], [1241, 443], [2990, 301]], "atoms_Å": "Ti 0.000 0.000 0.000; C 2.777 -0.428 0.872; O 1.614 -0.859 0.238; H 3.517 -1.235 0.880; H 2.589 -0.135 1.913; H 3.225 0.431 0.357; C -2.071 -0.015 2.126; O -1.421 -0.555 1.021; H -3.127 0.170 1.898; H -1.620 0.934 2.440; H -2.026 -0.709 2.974; C -0.333 1.991 -2.141; O -0.361 0.677 -1.677; H 0.680 2.410 -2.108; H -0.987 2.645 -1.551; H -0.674 2.025 -3.181; C 0.821 2.738 1.333; O 0.382 1.528 0.830; H 1.861 2.665 1.669; H 0.208 3.047 2.186; H 0.761 3.521 0.569; N -0.456 -1.961 -1.105; H -0.685 -1.756 -2.068; H -1.236 -2.433 -0.666; H 0.360 -2.559 -1.073"}}, {"species": "Ti(OMe)4", "name": "tetramethoxotitanium", "formula": "C4H12O4Ti", "spin": "singlet", "starts_relaxed": {"by the learned potential": 32, "by DFT, until clearly higher": 2}, "in_PBE0-D3(BJ)": {"bonds_to_the_centre": [{"ligand": "OMe", "count": 4, "distances_Å": {"Ti–O": 1.792}, "bond_order": 0.96, "relaxed_force_constant_N_per_m": 346, "ligand's_intrinsic_charge_e": -0.38}], "angles_degrees": {"O–Ti–O": [109, 110]}, "centre's_charge_e": {"intrinsic": 1.51, "Bader": 2.32}, "dipole_moment_D": 0.08, "highest_filled_level_eV": -7.65, "orbital_gap_eV": 7.07, "zero_point_energy_kJ_per_mol": 436.7, "entropy_at_298_K_J_per_mol_K": 522, "strongest_harmonic_infrared_bands_[cm⁻¹,km/mol]": [[644, 595], [1167, 660], [1192, 1171], [3005, 403], [3076, 275]], "atoms_Å": "Ti 0.000 0.000 0.000; C -1.435 -0.094 2.677; O -1.194 -0.239 1.314; H -0.596 0.398 3.181; H -2.335 0.509 2.838; H -1.592 -1.073 3.140; C 0.354 -2.254 -2.008; O 0.362 -1.560 -0.803; H 1.362 -2.606 -2.247; H 0.006 -1.621 -2.831; H -0.305 -3.126 -1.939; C -1.805 1.880 -1.556; O -0.682 1.138 -1.204; H -2.161 1.580 -2.547; H -1.558 2.946 -1.591; H -2.620 1.736 -0.839; C 2.861 0.397 0.924; O 1.514 0.661 0.696; H 3.149 -0.582 0.526; H 3.071 0.407 1.998; H 3.481 1.162 0.447"}}, {"species": "NH3", "name": "ammonia", "formula": "H3N", "smiles": "N", "spin": "singlet"}], "run_times": ["search over shapes, conformers and spins, with the learned potential OrbMol-v2, 3 runs (4 to 25 atoms): 11 to 362 s each on 4 vCPUs (AMD EPYC).", "PBE0-D3(BJ) relaxations and vibrations, in our DFT code, 2 runs (21 to 25 atoms): 201 to 654 s each on 8 vCPUs (AMD EPYC).", "single points in four functionals, with PBE0's charges and bond orders, in our DFT code, 2 runs (21 to 25 atoms): 91 to 202 s each on 8 vCPUs (AMD EPYC).", "PBE0-D3(BJ) relaxations and vibrations, in our DFT code (4 atoms): 7 s on 4 vCPUs (AMD EPYC).", "single points in four functionals, with PBE0's charges and bond orders, in our DFT code (4 atoms): 15 s on 4 vCPUs (AMD EPYC).", "CCSD(T) in a triple-zeta basis, and MP2 in a quadruple-zeta one, in our DFT code (25 atoms): 38 s on one H200.", "CCSD(T) in a triple-zeta basis, and MP2 in a quadruple-zeta one, in our DFT code (21 atoms): 356 s on 32 vCPUs (AMD EPYC).", "CCSD(T) in a triple-zeta basis, and MP2 in a quadruple-zeta one, in our DFT code (4 atoms): 3 s on 4 vCPUs (AMD EPYC).", "PBE0-D3(BJ) single points of the two unrelaxed fragments, in our DFT code (21 atoms): 20 s on 8 vCPUs (AMD EPYC)."]}